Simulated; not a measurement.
{"formula": "Ba2AgCuS2F2", "space_group": "P-4m2", "property": "Seebeck coefficient against doping and temperature", "of": {"carriers": "holes"}, "method": {"name": "Boltzmann equation at a constant relaxation time, on r²SCAN's bands with spin–orbit coupling", "program": "The DFT code and BoltzTraP2 26.3.1", "known_error": "In our only tests with gaps over 1 eV in r²SCAN, on three oxides and TiCoSb, whose gaps reach 2.2 eV, it fell short of all 14 measured coefficients, typically by a third. Our checks add no k-points between the lines that a note describes, so a value can occasionally be off by several times what they show, above all where many bands cross near an edge, as in a supercell."}, "notes": ["Each mass is that of one parabolic band with as many holes and the same conductivity or Seebeck coefficient.", "While one sign of carrier conducts, the coefficient depends on how the relaxation time changes with energy, and not on its length. The second set of values has scattering in proportion to the density of states, which in doped crystals missed measurements by more, nearly always falling short, and sometimes had the wrong sign.", "The highest power factor is sought among the dopings of 10¹⁷ to 10²¹ per cm³ that give the coefficient the carriers' own sign, and leave the Fermi level within 0.5 eV of the gap.", "Doping only moves the Fermi level in the static crystal's bands, which is crude at 10²¹ per cm³. Phonon drag and polarons are left out, and whether the crystal can be so doped or so heated isn't calculated.", "The remaining notes are on the crystal's structure and ground state.", "r²SCAN puts Cu's and Ag's filled d levels too high, so such a compound's gap is typically 0.6 to 1.1 eV too narrow, and can close."], "caution": "Some of these results are doubtful; see the notes after them.", "structure": {"cell": {"a": 4.184, "c": 9.2}, "sites": [["Ag", "1a", 0, 0, 0], ["Ba", "2g", 0, 0.5, 0.3279], ["Cu", "1b", 0.5, 0.5, 0], ["S", "2g", 0, 0.5, 0.8383], ["F", "1c", 0.5, 0.5, 0.5], ["F", "1d", 0, 0, 0.5]], "relaxed_in": "r²SCAN", "starting_structure": "a calculated one from the Open Quantum Materials Database"}, "values": {"net_doping_per_cm3": [1e+18, 1e+19, 1e+20, 1e+21], "seebeck_coefficient_microvolt_per_K": {"300 K": [646, 448, 252, 72], "600 K": [710, 511, 313, 120], "900 K": [747, 548, 350, 156]}, "seebeck_coefficient_with_scattering_by_density_of_states_microvolt_per_K": {"300 K": [610, 412, 223, 57], "600 K": [683, 484, 287, 93], "900 K": [715, 517, 319, 120]}, "seebeck_coefficient_by_axis_microvolt_per_K": {"a": {"300 K": [646, 448, 252, 71], "600 K": [710, 511, 313, 120], "900 K": [747, 548, 350, 155]}, "c": {"300 K": [558, 360, 171, 110], "600 K": [703, 505, 316, 179], "900 K": [788, 591, 396, 219]}}, "conductivity_over_relaxation_time_1e18_per_ohm_m_s": {"300 K": [0.017, 0.17, 1.7, 16], "600 K": [0.015, 0.15, 1.5, 14], "900 K": [0.013, 0.13, 1.3, 12]}, "conductivity_over_relaxation_time_by_axis_1e18_per_ohm_m_s": {"a": {"300 K": [0.025, 0.25, 2.5, 24], "600 K": [0.023, 0.23, 2.3, 21], "900 K": [0.02, 0.2, 2.0, 18]}, "c": {"300 K": [0.00011, 0.0011, 0.0087, 0.041], "600 K": [6.5e-05, 0.00065, 0.0062, 0.056], "900 K": [6.2e-05, 0.00062, 0.0061, 0.061]}}, "undoped_seebeck_coefficient_microvolt_per_K": {"900 K": -641}, "undoped_seebeck_coefficient_with_scattering_by_density_of_states_microvolt_per_K": {"900 K": -1038}, "undoped_seebeck_coefficient_by_axis_microvolt_per_K": {"a": {"900 K": -520}, "c": {"900 K": -1121}}, "undoped_conductivity_over_relaxation_time_1e18_per_ohm_m_s": {"900 K": 5.7e-05}, "undoped_conductivity_over_relaxation_time_by_axis_1e18_per_ohm_m_s": {"a": {"900 K": 6.8e-05}, "c": {"900 K": 3.5e-05}}, "undoped_carriers_of_each_sign_per_cm3": {"900 K": 850000000000000.0}, "fermi_level_below_the_valence_band_top_eV": {"300 K": [-0.13, -0.07, 0.0, 0.11], "600 K": [-0.31, -0.19, -0.07, 0.09], "900 K": [-0.51, -0.34, -0.15, 0.06]}, "conductivity_mass_in_electron_masses": {"300 K": [1.7, 1.7, 1.7, 1.8], "600 K": [1.8, 1.8, 1.8, 2.0], "900 K": [2.1, 2.1, 2.1, 2.4]}, "seebeck_mass_in_electron_masses": {"300 K": [3.2, 3.2, 3.2, 2.5], "600 K": [2.7, 2.7, 2.6, 2.2], "900 K": [2.4, 2.4, 2.3, 2.1]}, "highest_power_factor_over_relaxation_time_1e10_W_per_m_K2_s": {"300 K": 13, "600 K": 23, "900 K": 29}, "doping_at_that_power_factor_per_cm3": {"300 K": 3e+20, "600 K": 5e+20, "900 K": 7e+20}, "seebeck_coefficient_at_that_power_factor_microvolt_per_K": {"300 K": 164, "600 K": 176, "900 K": 184}, "gap_of_these_bands_eV": 1.9}, "ground_state": {"method": "r²SCAN", "program": "dft", "energy_above_hull_meV_per_atom": 32, "magnetic_order": "none"}, "notes_on_the_results": {"notes": ["The bands have a gap of 1.90 eV, against a gap of 1.92 eV without spin–orbit coupling.", "Within 0.3 eV of their top, the valence bands have maxima at Γ (one valley) and at Γ (one valley, 0.03 eV lower).", "The sums count the calculated bands' states within 1.2 eV of the band edges, with BoltzTraP2's limit on the Fermi function's argument (fd._FD_XMAX) set to 60. For the second set, our script finds the mean squared velocity at each energy in bins of 0.005 meV, on up to eight randomly shifted k-meshes.", "BoltzTraP2 interpolated the bands from 380 k-points that symmetry leaves distinct, and misses further points near the edges by about 1 meV. The crystal's lattice planes lie up to 9.2 Å apart, so each k-point near a band edge was put on a line of 16 across the zone, at right angles to those planes. As a check, the sums were repeated with lines of half as many, and with a Fourier series that is smoother from one line to the next, each time with other random shifts. That changes the given tables of Seebeck coefficients and conductivities by 3% or less, with a coefficient's size taken as at least 86 μV/K and at most 500.", "The undoped values hang on the gap, and the coefficient above all on the assumption that electrons and holes have the same relaxation time. At 900 K they hold only for a perfect crystal, since a real one's defects can outnumber so few carriers. At 300 and 600 K so few carriers cross the gap that they aren't given.", "The values without an axis are for grains of all orientations side by side. It can conduct under 5% as well along c as it does at best, so the coefficient there is of little use."]}, "run_times": {"this_property": ["r²SCAN+SOC single point with band energies, 2 runs (8 atoms, 64 k-points): 14 s (bands at 40 k-points) and 20 s (bands at 57 k-points) on 16 vCPUs (Intel Xeon).", "r²SCAN+SOC single point with band energies (8 atoms, 64 k-points, bands at 20 k-points): 40 s on 4 vCPUs (Intel Xeon).", "r²SCAN+SOC single point with band energies, 2 runs (8 atoms, 64 k-points): 70 s (bands at 146 k-points) and 2.8 min (bands at 147 k-points) on 4 vCPUs (Intel Xeon).", "BoltzTraP2, band interpolation and Boltzmann transport, 3 runs (8 atoms, 14 bands): from 17 s (208 irreducible k-points) to 23 s (380 irreducible k-points) on 4 vCPUs (AMD EPYC), summing to 60 s.", "BoltzTraP2, band interpolation and search for valleys (8 atoms, 14 bands, 93 irreducible k-points): 2 s on 4 vCPUs (Intel Xeon).", "Together these used 32 vCPU-minutes."]}}